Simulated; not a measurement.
{"formula": "Ni2Sc2O7", "space_group": "Fd-3m", "property": "lattice thermal conductivity", "of": {"temperature_K": 600}, "method": {"name": "the phonons' Boltzmann equation with three-phonon, four-phonon and isotope scattering, and wave-like tunnelling between branches, on forces from r²SCAN+U", "program": "The DFT code, phono3py 4.13 and FourPhonon 1.3, with our own scripts for the force constants", "known_error": "In our test of r²SCAN near 300 K on 7 crystals with such strongly damped phonons, it was typically a factor of 1.4 from the measured value, and mostly too low."}, "notes": ["The crystal is taken as perfectly ordered, and any mixing of its elements on one kind of site, as in a solid solution, would usually lower the conductivity, and greatly if their masses differ widely.", "The conductivity is a mean over directions, for the perfect lattice as it is at 0 K, whether or not that survives to this temperature.", "The force constants were fitted to the forces in 32 randomly displaced supercells, with Born charges found by perturbation theory with r²SCAN+U.", "The strongest bonds set the cubic forces' share, which says little of a loosely held atom.", "The carriers' medians are weighted by the heat that each mode carries, and that of the free path needn't be the product of the other two. These medians follow whichever modes still carry the heat, so more scattering can raise them.", "Branches are counted from the lowest at each wavevector.", "The phonons' mesh has 343 wavevectors, and a listed mode's share of the heat is that of all its equivalent wavevectors together. The modes nearest Γ also stand for the longer waves that the mesh misses, so their shares, and those of the lowest frequencies, depend on the mesh.", "Tunnelling between branches is in the conductivity, and is left out of the shares of the heat and of the medians.", "The grains' walls are taken to scatter every phonon.", "Wavevectors q are in the reciprocal axes of the conventional cell.", "The remaining notes are on the crystal's structure and ground state.", "In a compound of low-spin Fe, Co or Ni without moments, the gap in r²SCAN+U can be too wide as well as too narrow."], "caution": "Some of these results are doubtful; see the notes after them.", "structure": {"origin_choice": 2, "cell": {"a": 9.452}, "sites": [["Ni", "16c", 0, 0, 0], ["Sc", "16d", 0.5, 0.5, 0.5], ["O", "8b", 0.375, 0.375, 0.375], ["O", "48f", 0.3351, 0.125, 0.125]], "relaxed_in": "r²SCAN+U (U = 2.4 eV on Ni)", "starting_structure": "a guess, made by putting other elements into another crystal's structure, and relaxing or resizing it with learned potentials"}, "values": {"conductivity_W_per_m_K": 5.6, "isotopically_pure_conductivity_W_per_m_K": 5.6, "conductivity_in_100_nm_grains_W_per_m_K": 4.1, "frequency_below_which_heat_is_carried_in_100_nm_grains_cm-1": {"50%": 105, "90%": 430}, "percent_of_heat_by_the_lowest_three_branches_in_100_nm_grains": 57, "lattice_thermal_diffusivity_mm2_per_s": 1.4, "isochoric_heat_capacity_MJ_per_m3_K": 3.91, "heat_carriers": {"median_free_path_nm": 33, "median_speed_km_per_s": 5.0, "median_lifetime_ps": 5.5, "percent_of_heat_capacity_that_carries_half_the_heat": 0.23}, "frequency_below_which_heat_is_carried_cm-1": {"50%": 87, "90%": 340}, "percent_of_heat_by_frequency_cm-1": {"0 to 50": 21, "50 to 100": 43, "100 to 150": 12, "150 to 200": 6, "200 to 250": 4, "250 to 300": 2, "300 to 350": 2, "350 to 400": 2, "400 to 450": 2, "450 to 500": 1, "over 500": 5}, "percent_of_heat_by_branch": {"1": 20, "2": 28, "3": 22, "4": 0, "5": 1, "6": 5, "7 to 66": 23}, "modes_that_carry_the_most_heat": [{"branch": 3, "at": "q = (2/7, 0, 0)", "equivalent_wavevectors": 6, "frequency_cm-1": 91, "speed_km_per_s": 8.8, "lifetime_ps": 12, "percent_of_heat": 12.2}, {"branch": 1, "at": "q = (1/7, 1/7, 1/7)", "equivalent_wavevectors": 8, "frequency_cm-1": 45, "speed_km_per_s": 5.1, "lifetime_ps": 22, "percent_of_heat": 10.4}, {"branch": 2, "at": "q = (1/7, 1/7, 1/7)", "equivalent_wavevectors": 8, "frequency_cm-1": 45, "speed_km_per_s": 5.1, "lifetime_ps": 22, "percent_of_heat": 10.4}, {"branch": 3, "at": "q = (1/7, 1/7, 1/7)", "equivalent_wavevectors": 8, "frequency_cm-1": 78, "speed_km_per_s": 8.8, "lifetime_ps": 6.3, "percent_of_heat": 8.7}, {"branch": 2, "at": "q = (2/7, 2/7, 0)", "equivalent_wavevectors": 12, "frequency_cm-1": 73, "speed_km_per_s": 4.8, "lifetime_ps": 16, "percent_of_heat": 7.8}, {"branch": 6, "at": "q = (3/7, 1/7, 1/7)", "equivalent_wavevectors": 24, "frequency_cm-1": 147, "speed_km_per_s": 8.0, "lifetime_ps": 1.7, "percent_of_heat": 4.0}, {"branch": 2, "at": "q = (3/7, 1/7, 1/7)", "equivalent_wavevectors": 24, "frequency_cm-1": 84, "speed_km_per_s": 4.6, "lifetime_ps": 4.1, "percent_of_heat": 3.2}, {"branch": 1, "at": "q = (3/7, 1/7, 1/7)", "equivalent_wavevectors": 24, "frequency_cm-1": 83, "speed_km_per_s": 4.4, "lifetime_ps": 3.4, "percent_of_heat": 2.5}], "heat_capacity_weighted_anharmonic_linewidth_percent_of_frequency": 4.6, "cubic_forces_at_classical_thermal_displacements_percent_of_harmonic": 17, "four_phonon_percent_of_heat_carrying_phonons_scattering": 13, "tunnelling_percent_of_conductivity": 18}, "ground_state": {"method": "r²SCAN+U", "program": "dft", "energy_above_hull_meV_per_atom": 43, "magnetic_order": "none"}, "notes_on_the_results": {"notes": ["The conductivity would be 16% higher without four-phonon scattering, and unchanged in the relaxation-time approximation.", "Our own correction for the longest sound waves, which phono3py's mesh samples poorly, gives 17% of the conductivity.", "Tunnelling isn't calculated again for the mean values without four-phonon scattering, with one isotope of each element and in grains, but is held at 1.0 W/(m K).", "By the fitted force constants, the lowest optical mode at Γ is 116 cm⁻¹, with 99% of its kinetic energy on Sc; and the lowest mode of the waves that double the cell, at L, is 113 cm⁻¹, moving the atoms mostly across the wavevector, with 100% of its kinetic energy on Sc.", "At 600 K its phonons are strongly damped. Heat then also shifts their frequencies, which is left out, and can change the value by a third or more.", "A separate calculation of its harmonic spectrum, by frozen waves, found no imaginary mode at its own wavevectors."]}, "run_times": {"this_property": ["Drawing of randomly displaced supercells: 2 s on 4 vCPUs (AMD EPYC).", "r²SCAN+U single point, 36 runs: from 17 s (66 atoms, 12 k-points) to 55 s (110 atoms, 12 k-points) on 16 vCPUs (AMD EPYC), summing to 19 min.", "r²SCAN+U DFPT permittivity and Born charges with their ground state (22 atoms, 5×5×5 k-mesh, 8×8×8 k-mesh for the field's response in a reduced basis): 3.9 min on 16 vCPUs (AMD EPYC).", "phono3py and FourPhonon, phonon Boltzmann transport with three-phonon scattering and randomly sampled four-phonon processes, after a fit of force constants to given forces (22 atoms, 343 three-phonon q-points): 73 s on 16 vCPUs (AMD EPYC).", "Together these used 6.4 vCPU-hours."]}}